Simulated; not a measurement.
{"formula": "Mg6AgSn", "space_group": "P-6m2", "property": "plasma frequency and Fermi velocity", "method": {"name": "r²SCAN", "program": "The DFT code and BoltzTraP2 26.3.1", "known_error": "In our tests on 28 metals, its plasma frequencies missed the measured ones by 13% in the median and were mostly too high, most of all in the magnets Fe and FeSn, at 1.7 and 2.6 times the measured."}, "notes": ["BoltzTraP2 interpolated the bands from 1615 irreducible k-points. The sums over the Fermi surface are at 300 K, without spin–orbit coupling. The plasma frequency is Drude's, unscreened. All electrons are taken to have one mean free path λ, which isn't calculated. Correlations that make electrons heavier are left out."], "structure": {"cell": {"a": 6.21, "c": 5.038}, "sites": [["Mg", "3j", 0.5012, 0.4988, 0], ["Mg", "3k", 0.8377, 0.1623, 0.5], ["Ag", "1a", 0, 0, 0], ["Sn", "1d", "1/3", "2/3", 0.5]], "relaxed_in": "r²SCAN", "starting_structure": "a calculated one from the Alexandria database"}, "values": {"plasma_frequency_eV": 5.0, "rms_fermi_velocity_1e5_m_per_s": 7.87, "resistivity_times_mean_free_path_1e-16_ohm_m2": 16.6, "lowest_plasma_frequency_eV": 4.74, "highest_plasma_frequency_eV": 5.12, "resistivity_times_mean_free_path_along_best_axis_1e-16_ohm_m2": 16.1, "resistivity_times_mean_free_path_along_worst_axis_1e-16_ohm_m2": 17.7}, "ground_state": {"method": "r²SCAN", "program": "dft", "energy_above_hull_meV_per_atom": 70, "magnetic_order": "none"}, "notes_on_the_results": {"notes": ["The plasma frequency is 5.12 eV in the ab plane and 4.74 along c, with a root mean square of 5.00. On their own k-mesh, these sums have 0.32 states per eV and atom at the Fermi level.", "The resistivity times λ is 16.1 × 10⁻¹⁶ Ω m² in the ab plane and 17.7 along c, with a harmonic mean of 16.6."]}, "run_times": {"this_property": ["r²SCAN single point with band energies, 2 runs (8 atoms, 392 k-points): 18 s (bands at 112 k-points) and 31 s (bands at 50 k-points) on 4 vCPUs (Intel Xeon).", "r²SCAN single point with band energies, 7 runs (8 atoms, 392 k-points): from 7 s (bands at 270 k-points) to 30 s (bands at 320 k-points) on 16 vCPUs, summing to 1.9 min.", "BoltzTraP2, band interpolation and Boltzmann transport, 5 runs (8 atoms, 8 bands): from 12 s (50 irreducible k-points) to 36 s (1,615 irreducible k-points) on 4 vCPUs (Intel Xeon), summing to 1.7 min.", "Together these used 41 vCPU-minutes."]}}